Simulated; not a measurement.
{"formula": "TmNiGe3", "space_group": "Cmmm", "property": "Seebeck coefficient against doping and temperature", "of": {"carriers": "holes"}, "method": {"name": "Boltzmann equation at a constant relaxation time, on r²SCAN's bands with spin–orbit coupling", "program": "VASP 6.6.1 and BoltzTraP2 26.3.1", "known_error": "In our tests on six undoped semimetals at 300 K, it had the wrong sign in four, and missed the measured coefficients by 9 to 177 μV/K. In later tests with our DFT code on ScAs and WSi₂, whose bands overlap by over 1 eV, it had the right signs, and missed their small coefficients by up to 7 μV/K. Our only test on a doped crystal whose bands overlap by over 0.1 eV in r²SCAN was Cu₃SbSe₄, which is really a semiconductor, and there it missed measured coefficients by up to 340 μV/K."}, "notes": ["The bands are VASP's, with its own PAW files, since our DFT code can't give spin–orbit coupling with the PAW files that we made to hold 4f in the core. So their gap without the coupling can differ from the ground state's.", "Each mass is that of one parabolic band with as many holes and the same conductivity or Seebeck coefficient. Those are of the holes alone, and count the undoped crystal's own among them. The Seebeck mass is null where no such band was found.", "The values without an axis are for grains of all orientations side by side.", "While one sign of carrier conducts, the coefficient depends on how the relaxation time changes with energy, and not on its length. The second set of values has scattering in proportion to the density of states, which in doped crystals missed measurements by more, nearly always falling short, and sometimes had the wrong sign. Among undoped semimetals it had the measured sign in CoSi, NbP, NbAs, TaAs and ScAs, but on r²SCAN's bands not in Fe₂VAl.", "Doping only moves the Fermi level in the static crystal's bands, which is crude at 10²¹ per cm³. Phonon drag and polarons are left out, and whether the crystal can be so doped or so heated isn't calculated.", "The remaining notes are on the crystal's structure and ground state.", "Tm is calculated as trivalent, with its 4f electrons held in the core, so their moment and levels are left out. Its PAW file is pslibrary's, regenerated with an added f projector that was set by agreement with VASP."], "caution": "Some of these results are doubtful; see the notes after them.", "structure": {"cell": {"a": 4.047, "b": 21.379, "c": 4.031}, "sites": [["Tm", "4i", 0, 0.1683, 0], ["Ni", "4j", 0, 0.3889, 0.5], ["Ge", "4i", 0, 0.4426, 0], ["Ge", "4j", 0, 0.0577, 0.5], ["Ge", "4j", 0, 0.2832, 0.5]], "relaxed_in": "r²SCAN", "starting_structure": "a calculated one from the Materials Project"}, "values": {"seebeck_coefficient_microvolt_per_K": null}, "ground_state": {"method": "r²SCAN", "program": "our DFT code", "energy_above_hull_meV_per_atom": 0, "magnetic_order_without_4f_moments": "none"}, "notes_on_the_results": {"notes": ["The interpolation misses further points by about 17 meV and puts a band edge 55 meV beyond every calculated level, which is more than our check allows. So the figures are only a guide, and aren't counted as this crystal's values.", "The undoped crystal's own electrons and holes change the coefficient by 10 μV/K or more up to 10²¹ per cm³ at 300 K, up to 10²¹ at 600 K and up to 10²¹ at 900 K, and the second set's often at heavier doping and lower temperature too. Those values hang on the overlap, and on giving electrons and holes the same relaxation time.", "The bands have an overlap of 2.32 eV, against an overlap of 2.27 eV without spin–orbit coupling. A narrow gap or an overlap can change much with the method, and these results with it. The 4f electrons of Tm are held in the core. That leaves out their moments, which would scatter the carriers, and their levels, which may lie in the gap and trap them.", "Within 0.3 eV of their top, the valence bands have maxima at a point near k = (0.1, 1, 0.21) (4 valleys) and at a point near k = (0.23, 0, 0.05) (4 valleys, 0.04 eV lower). Here k is in the reciprocal axes of the conventional cell. Valleys with a barrier of under 15 meV between them count as one.", "BoltzTraP2 interpolated the bands from 822 k-points that symmetry leaves distinct, and misses further points in and around the overlap by about 17 meV.", "If the real crystal has a gap, even HSE06 may leave it too narrow or closed, since the structure was relaxed without one, which can move the bonds that set it.", "The undoped values hang on the overlap, and the coefficient above all on the assumption that electrons and holes have the same relaxation time. At 300 K the two sets disagree even in its sign, so the bands alone don't settle it.", "The highest power factor is sought among the dopings of 10¹⁷ to 10²¹ per cm³ that give the coefficient the carriers' own sign, and leave the Fermi level within 0.5 eV of the overlap. At 300, 600 and 900 K it is still rising at one of those limits. At 300, 600 and 900 K its coefficient is under 100 μV/K in size, so the carriers' own conduction of heat would leave a poor thermoelectric."]}, "run_times": {"this_property": ["VASP, r²SCAN single point (10 atoms, 30 k-points, light settings): 2.2 min on 4 vCPUs (Intel Xeon).", "VASP, r²SCAN single point (10 atoms, 256 k-points): 5.3 min on 16 vCPUs (AMD EPYC).", "VASP, r²SCAN single point with band energies (10 atoms, 240 k-points, bands at 125 k-points): 8.8 min on 16 vCPUs (AMD EPYC).", "VASP, r²SCAN+SOC single point with band energies, 5 runs (10 atoms, 280 k-points): from 29 min (bands at 50 k-points) to 53 min (bands at 261 k-points) on 32 vCPUs (AMD EPYC), summing to 3.5 h.", "BoltzTraP2, band interpolation and Boltzmann transport (10 atoms, 32 bands, 822 irreducible k-points): 50 s on 4 vCPUs (Intel Xeon).", "BoltzTraP2, band interpolation and search for valleys (10 atoms, 32 bands, 822 irreducible k-points): 31 s on 4 vCPUs (Intel Xeon).", "Together these used 116 vCPU-hours."]}}